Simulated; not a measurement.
{"formula": "Ba5SrCa2", "space_group": "Cmcm", "property": "relaxed structure and formation energy", "method": {"name": "r²SCAN", "program": "dft", "known_error": "On alloys and other crystals with few anions or none in our tests, it missed measured formation enthalpies by 0.05 eV per atom and volumes by 1.5% on average. Its competing phases and elements may have used any of our builds. Put on one zero, their energies agreed within 0.13 meV per atom in nine of ten, but about one magnetic run in fifty ended in another state."}, "notes": ["A learned potential took the relaxation's first steps, and DFT finished it. No distortion of lower symmetry was looked for, except any that an order of spins or orbitals brings, so the crystal may be unstable against one.", "The hull is built from a list of measured and predicted phases of these elements, in the same method. Most of those were relaxed by a learned potential and then loosely by DFT, which in a few left the potential's cell as it was.", "The states at the Fermi level are averaged over about 0.1 eV.", "A label such as Ba1 counts that element's sites, in the structure's order.", "The formation energy is relative to bcc Ba, fcc Sr (ferromagnetic in r²SCAN, unlike the real metal; the moments lower that metal by about 8 meV per Sr atom) and fcc Ca."], "caution": "Some of these results are doubtful; see the notes after them.", "values": {"formation_energy_eV_per_atom": 0.047, "energy_above_hull_meV_per_atom": 63, "cohesive_energy_eV_per_atom": 1.97, "band_gap_eV": 0.0, "states_at_fermi_level_per_eV_per_atom": 0.92, "unenhanced_sommerfeld_coefficient_mJ_per_K2_per_mol_of_atoms": 2.17, "density_g_per_cm3": 2.93, "volume_Å3_per_atom": 60.47, "magnetic_order": "antiferromagnetic", "kind_of_order_is_decided_in_this_method": true, "net_moment_μB_per_formula_unit": 0.0, "dimensions_of_bonding": 3, "is_polar": false, "nearest_neighbours_Å": {"Ca–Ca": 3.92, "Sr–Ca": 3.93, "Ba–Sr": 4.03, "Ba–Ca": 4.14}, "neighbours": {"Ba1": "3 Sr (1 at 4.03 and 2 at 4.74 Å), 2 Ca at 4.25 Å and 6 Ba (4 at 4.48 and 2 at 4.91 Å)", "Ba2": "3 Ca (1 at 4.14 and 2 at 4.19 Å), 9 Ba at 4.39 to 4.91 Å and 1 Sr at 4.47 Å", "Ba3": "1 Sr at 4.06 Å, 3 Ca (1 at 4.17 and 2 at 4.81 Å) and 8 Ba at 4.34 to 4.71 Å", "Sr": "4 Ca at 3.93 Å and 7 Ba at 4.03 to 4.74 Å", "Ca": "1 Ca at 3.92 Å, 2 Sr at 3.93 Å and 7 Ba (5 at 4.14 to 4.25 and 2 at 4.81 Å)"}, "lowest_mixture_of_other_formulas": [{"formula": "Ba13Sr2", "space_group": "P-1", "share_of_atoms": 0.721, "formation_energy_eV_per_atom": -0.022, "structure_is_from": "Alexandria"}, {"formula": "Ca", "share_of_atoms": 0.25}, {"formula": "Sr", "share_of_atoms": 0.029}], "energy_above_that_mixture_meV_per_atom": 63}, "structure": {"cell": {"a": 6.759, "b": 14.714, "c": 19.458}, "sites": [["Ba", "4c", 0, 0.0298, 0.25], ["Ba", "8f", 0, 0.1422, 0.5338], ["Ba", "8f", 0, 0.4376, 0.6011], ["Sr", "4c", 0, 0.7559, 0.25], ["Ca", "8f", 0, 0.2861, 0.1492]], "relaxed_in": "r²SCAN", "before_relaxation": {"source": "a calculated one from the Alexandria database", "space_group": "Cmcm", "cell": {"a": 6.754, "b": 14.605, "c": 18.917}, "sites": [["Ba", "4c", 0, 0.0411, 0.25], ["Ba", "8f", 0, 0.1396, 0.5355], ["Ba", "8f", 0, 0.4261, 0.5962], ["Sr", "4c", 0, 0.76, 0.25], ["Ca", "8f", 0, 0.2964, 0.1456]]}}, "notes_on_the_results": {"notes": ["Another structure of this formula, one from Alexandria in space group Pbam, lies 26 meV per atom below the crystal. That structure has a formation energy of 0.021 eV per atom and 58.9 Å³ per atom, and is listed with 16 atoms in its primitive cell. On its own mesh of k-points, that structure's gap is zero in r²SCAN.", "DFT often gives a metal weak moments that the real one lacks, so this one's may not be real.", "In its magnetic order, a distortion strains the crystal by up to 2.4% and shifts atoms by up to 0.04 Å, which is averaged out in the structure that is given."]}, "run_times": {"relaxation_and_ground_state": ["The learned potential PET-MAD, first guess at the structure, which DFT may not use (16 atoms): 12 s on 4 vCPUs (AMD EPYC).", "r²SCAN single point, 2 runs (16 atoms): 39 s (40 k-points, light settings) and 4.5 min (12 k-points, spin-polarised) on 4 vCPUs (Intel Xeon).", "r²SCAN single point, 20 runs (spin-polarised, light settings): from 54 s (32 atoms, 24 k-points) to 16 min (64 atoms, 24 k-points) on 16 vCPUs, summing to 54 min.", "r²SCAN relaxation, 9 runs (spin-polarised): from 2.8 min (16 atoms, 96 k-points, 2 steps) to 24 min (16 atoms, 96 k-points, 10 steps) on 16 vCPUs (Intel Xeon), summing to 69 min.", "r²SCAN single point with band energies (32 atoms, 48 k-points, bands at 78 k-points, spin-polarised): 7.4 min on 16 vCPUs (Intel Xeon).", "Together these used 35 vCPU-hours."]}}